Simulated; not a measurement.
{"formula": "NaTi2(AsO4)3", "space_group": "R-3c", "property": "phonon spectrum", "method": {"name": "harmonic phonons by finite displacements in r²SCAN", "program": "Our DFT code for the forces and phonopy 4.13 for the interpolation, with our own scripts for the force constants and sums", "known_error": "In our tests of r²SCAN, 11 of 136 crystals with a measured structure had an imaginary mode, and in 7 crystals whose lowest mode was at 20i to 73i cm⁻¹, VASP's lay within 9 cm⁻¹ of it."}, "notes": ["The force constants are from frozen waves at 4 distinct wavevectors, on a superlattice that is at least 17 Å across.", "The LO–TO splitting is from Born charges and ε∞ found by perturbation theory in our DFT code with r²SCAN.", "The optical frequencies at Γ are without the shift of the longitudinal modes.", "The zone's boundary is listed only where a wave doubles the cell.", "The dispersion's lines are in the reciprocal axes of the conventional cell, and run from Γ up to the wave that doubles the primitive cell. A point with * is interpolated, which is least sure for the lowest branches, and can make a real mode imaginary. At ζ = 0 the longitudinal modes have their shift for that direction. Only the lowest and the highest modes are listed, and … stands for the rest.", "A negative frequency is an imaginary one.", "Wavevectors q are in the reciprocal axes of the conventional cell.", "The remaining notes are on the crystal's structure and ground state.", "In a wide-gap oxide of Ti, V, Nb, Ta, Mo or W, the gap in r²SCAN is typically 0 to 15% below the measured edge of absorption, by our tests."], "caution": "Some of these results are doubtful; see the notes after them.", "values": {"has_imaginary_modes": true, "most_imaginary_frequency_cm-1": -22, "most_imaginary_at": "Γ", "highest_frequency_cm-1": 1041, "optical_frequencies_at_gamma_cm-1": [-22, 43, 43, 70, 70, 115, 115, 119, 127, 127, 128, 128, 133, 133, 135, 136, 138, 144, 150, 151, 151, 152, 152, 177, 184, 201, 201, 207, 207, 220, 220, 238, 240, 240, 242, 248, 248, 265, 265, 268, 268, 268, 280, 280, 294, 294, 303, 303, 303, 305, 305, 318, 325, 338, 338, 344, 344, 349, 352, 366, 370, 376, 376, 378, 378, 397, 397, 398, 401, 413, 413, 446, 447, 447, 453, 459, 480, 480, 514, 514, 540, 792, 792, 792, 792, 814, 814, 816, 816, 820, 821, 821, 823, 823, 827, 845, 939, 939, 947, 947, 950, 979, 1009, 1015, 1016], "highest_longitudinal_frequency_at_gamma_cm-1": 1041, "frequencies_at_zone_boundary_cm-1": {"q = (1/2, 0, 1/2)": [35, 35, 53, 53, 71, 71, 86, 86, 87, 87, 107, 107, 120, 120, 130, 130, 139, 139, 144, 144, 150, 150, 160, 160, 176, 176, 181, 181, 189, 189, 202, 202, 205, 205, 234, 234, 243, 243, 259, 259, 265, 265, 273, 273, 278, 278, 286, 286, 292, 292, 297, 297, 313, 313, 321, 321, 344, 344, 349, 349, 355, 355, 364, 364, 378, 378, 387, 387, 398, 398, 404, 404, 432, 432, 449, 449, 453, 453, 486, 486, 498, 498, 524, 524, 798, 798, 801, 801, 806, 806, 815, 815, 820, 820, 824, 824, 836, 836, 937, 937, 945, 945, 958, 958, 1005, 1005, 1014, 1014], "q = (0, 1/2, 1)": [43, 57, 60, 63, 64, 81, 83, 84, 91, 92, 92, 103, 108, 109, 112, 113, 119, 119, 135, 139, 144, 155, 158, 161, 164, 174, 186, 195, 197, 206, 215, 222, 230, 230, 232, 236, 243, 248, 248, 252, 256, 259, 266, 266, 273, 280, 284, 288, 294, 294, 297, 301, 302, 307, 316, 320, 332, 334, 340, 349, 364, 365, 367, 368, 370, 374, 384, 391, 399, 402, 414, 420, 424, 428, 430, 434, 444, 462, 471, 483, 502, 507, 525, 535, 790, 792, 800, 803, 804, 805, 812, 817, 821, 825, 827, 827, 830, 836, 933, 934, 944, 945, 956, 960, 995, 1008, 1014, 1026], "q = (0, 0, 3/2)": [50, 50, 53, 53, 53, 53, 89, 89, 89, 89, 108, 108, 119, 119, 119, 119, 138, 138, 148, 148, 148, 148, 163, 163, 176, 176, 189, 189, 189, 189, 215, 215, 215, 215, 235, 235, 240, 240, 240, 240, 257, 257, 278, 278, 278, 278, 288, 288, 295, 295, 295, 295, 304, 304, 304, 304, 341, 341, 358, 358, 361, 361, 361, 361, 366, 366, 396, 396, 396, 396, 417, 417, 444, 444, 444, 444, 452, 452, 494, 494, 494, 494, 538, 538, 796, 796, 796, 796, 807, 807, 807, 807, 825, 825, 825, 825, 834, 834, 943, 943, 943, 943, 948, 948, 991, 991, 1031, 1031]}, "dispersion_cm-1": {"(ζ, 0, 0)": {"ζ = 0": [-22, 0, 0, 0, 43, 43, 70, 71, 115, 115, 119, 127, 127, 128, 130, 133, 133, 135, 136, 138, "…", 979, 993, 1009, 1015, 1016], "ζ = 3/4*": [37, 42, 49, 62, 67, 71, 72, 81, 88, 102, 107, 111, 112, 121, 124, "…", 955, 990, 1001, 1021, 1030], "ζ = 3/2": [43, 57, 60, 63, 64, 81, 83, 84, 91, 92, 92, 103, 108, 109, 112, "…", 960, 995, 1008, 1014, 1026]}, "(ζ, ζ, 0)": {"ζ = 0": [-22, 0, 0, 0, 43, 43, 70, 71, 115, 115, 119, 127, 127, 128, 130, 133, 133, 135, 136, 138, "…", 979, 993, 1009, 1015, 1016], "ζ = 1/3*": [27, 47, 48, 59, 61, 66, 72, 78, 94, 99, 102, 108, 115, 118, 122, "…", 961, 1000, 1009, 1011, 1021], "ζ = 1/2": [43, 57, 60, 63, 64, 81, 83, 84, 91, 92, 92, 103, 108, 109, 112, "…", 960, 995, 1008, 1014, 1026]}, "(0, 0, ζ)": {"ζ = 0": [-22, 0, 0, 0, 43, 43, 70, 70, 115, 115, 119, 127, 127, 128, 128, 133, 133, 135, 136, 138, 144, 150, 151, 151, "…", 950, 979, 1009, 1016, 1041], "ζ = 3/4*": [17, 32, 32, 57, 57, 57, 67, 67, 103, 111, 111, 114, 114, 119, 131, 131, 134, 140, 140, 147, 147, 149, 150, "…", 951, 983, 1003, 1022, 1039], "ζ = 3/2": [50, 50, 53, 53, 53, 53, 89, 89, 89, 89, 108, 108, 119, 119, 119, 119, 138, 138, 148, 148, 148, 148, 163, 163, 176, 176, 189, 189, 189, 189, 215, 215, 215, 215, 235, 235, 240, 240, 240, 240, 257, 257, 278, 278, 278, 278, "…", 834, 834, 943, 943, 943, 943, 948, 948, 991, 991, 1031, 1031]}}, "density_of_states": {"bin_width_cm-1": 100, "percent_of_modes": [9, 18, 20, 17, 10, 3, 0, 2, 11, 6, 3], "percent_imaginary": "<0.1"}, "mean_frequency_cm-1": null, "zero_point_energy_meV_per_atom": null, "vibrational_entropy_J_per_K_mol_atoms": null, "isochoric_heat_capacity_J_per_K_mol_atoms": null}, "structure": {"cell": {"a": 8.889, "c": 22.172}, "sites": [["Na", "6b", 0, 0, 0], ["Ti", "12c", 0, 0, 0.1422], ["As", "18e", 0.2872, 0, 0.25], ["O", "36f", 0.0191, 0.1899, 0.1879], ["O", "36f", 0.0274, 0.1826, 0.9156]], "relaxed_in": "r²SCAN", "starting_structure": "a calculated one from the Materials Project"}, "ground_state": {"method": "r²SCAN", "program": "our DFT code", "energy_above_hull_meV_per_atom": 0, "magnetic_order": "none"}, "notes_on_the_results": {"notes": ["There are imaginary modes at 1 of the 4 wavevectors that were calculated. The lowest calculated mode is 22i cm⁻¹ at Γ. It has 100% of its kinetic energy on O, and moves the atoms mostly perpendicular to c. O moves furthest. So the crystal would probably distort at 0 K, unless zero-point motion prevents it. Heat can make such a structure stable, which harmonic phonons can't show.", "The sums over the modes don't count as values, since they need every mode to be real. With every imaginary mode taken as a real one of the same size, the sums over the zone give a mean frequency of 401 cm⁻¹, a zero-point energy of 74.6 meV per atom, and at 298 K an entropy of 19.8 and a heat capacity of 18.1 J/(K·mol of atoms). The lowest gap in the spectrum runs from 540 to 790 cm⁻¹."]}, "run_times": {"this_property": ["Our DFT code, r²SCAN single point, 86 runs: from 11 s (36 atoms, 4×4×4 k-mesh) to 95 s (72 atoms, 32 k-points) on 16 vCPUs (AMD EPYC), summing to 80 min.", "Our DFT code, r²SCAN DFPT permittivity and Born charges with their ground state (36 atoms, 25 k-points, further k-points of its own for the field's response): 21 s on 16 vCPUs (AMD EPYC).", "phonopy, phonon spectrum and thermal properties from given force constants (36 atoms): 12 s on 4 vCPUs (AMD EPYC).", "phonopy, phonon density of states from given force constants (36 atoms): 6 s on 4 vCPUs (AMD EPYC).", "phonopy, phonon dispersion from given force constants (36 atoms): 2 s on 4 vCPUs (AMD EPYC).", "Together these used 22 vCPU-hours."]}}